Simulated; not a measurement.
{"formula": "NaB(OH)4", "space_group": "P2_1/c", "property": "band gap", "method": {"name": "HSE06, without phonons or spin–orbit coupling, but for the values that name the coupling", "program": "dft"}, "values": {"band_gap_eV": 7.15, "gap_type": "direct", "valence_top_at": "Γ", "conduction_bottom_at": "Γ", "least_direct_gap_eV": 7.15, "band_gap_with_spin_orbit_eV": 7.15}, "structure": {"cell": {"a": 6.071, "b": 10.297, "c": 5.808, "beta": 112.44}, "sites": [["Na", "4e", 0.2438, 0.0205, 0.2521], ["H", "4e", -0.0255, 0.621, 0.9204], ["H", "4e", 0.1349, 0.6903, 0.4295], ["H", "4e", 0.3872, 0.0919, 0.8506], ["H", "4e", 0.489, 0.7521, 0.3599], ["B", "4e", 0.2763, 0.5918, 0.2244], ["O", "4e", 0.1422, 0.5983, 0.3858], ["O", "4e", 0.1421, 0.6458, 0.9747], ["O", "4e", 0.3323, 0.0457, 0.6909], ["O", "4e", 0.4917, 0.161, 0.1657]], "relaxed_in": "r²SCAN+rVV10", "starting_structure": "a measured one from the Crystallography Open Database"}, "ground_state": {"method": "r²SCAN+rVV10", "program": "dft", "energy_above_hull_meV_per_atom": 0, "band_gap_eV": 5.78, "magnetic_order": "none"}, "notes_on_the_results": {"notes": ["Spin–orbit coupling doesn't change the gap in r²SCAN on this structure, and so is taken not to change HSE06's.", "The remaining notes are on the crystal's structure and ground state.", "Its volume ends 6% smaller than in the measured structure from which it began. The calculation leaves out thermal and zero-point expansion."], "on_the_method": {"known_error": "In our tests on 19 crystals other than halides to which it gave over 6 eV, HSE06 missed the measured gap, mostly an edge of absorption, by 0.65 eV on average, and was usually too narrow."}}, "run_times": {"this_property": ["HSE06 single point with band energies (40 atoms, 18 k-points, bands at 6 k-points): 30 s on 16 vCPUs (AMD EPYC).", "r²SCAN single point (40 atoms, 32 k-points): 13 s on 4 vCPUs (AMD EPYC).", "r²SCAN single point (40 atoms, 126 k-points): 9 s on 16 vCPUs (AMD EPYC).", "r²SCAN single point with band energies, 2 runs (40 atoms, 32 k-points): 7 s (bands at 5 k-points) and 12 s (bands at 94 k-points) on 16 vCPUs (AMD EPYC).", "r²SCAN+SOC single point with band energies (40 atoms, 32 k-points, with a search for the band edges over many further k-points): 18 s on 16 vCPUs (AMD EPYC).", "Together these used 21 vCPU-minutes.", "Of these, the runs added for a study of the band edges with spin–orbit coupling (methods run: r²SCAN, r²SCAN+SOC) used 13 vCPU-minutes.", "A calculation may also rest on runs that weren't added for it."]}}